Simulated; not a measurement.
{"formula": "NbPt3", "space_group": "Pmmn", "property": "electric field gradients and quadrupole couplings", "method": {"name": "r²SCAN", "program": "dft", "known_error": "In our tests on 74 crystals, 83 quadrupole couplings of various elements lay typically 10% from the measured ones, and within 25% four times in five, though small ones can be far off."}, "notes": ["The gradients are for atoms at rest. Vzz is the tensor's principal value of largest size. A coupling is the size of eQVzz/h, for the isotope's tabulated quadrupole moment Q (Stone, IAEA, INDC(NDS)-0833, 2021). A site's number counts its element's sites in the structure's order.", "Spin–orbit coupling is left out, which can move the gradients at and beside Pt. In our tests it moved some heavy elements' by next to nothing, and Bi's in Bi₂Se₃ by over half."], "caution": "Some of these results are doubtful; see the notes after them.", "structure": {"origin_choice": 2, "cell": {"a": 4.59, "b": 5.565, "c": 4.899}, "sites": [["Nb", "2a", 0.25, 0.25, 0.1581], ["Pt", "2b", 0.25, 0.75, 0.1591], ["Pt", "4e", 0.25, 0.5001, 0.665]], "relaxed_in": "r²SCAN", "starting_structure": "a calculated one from the Materials Project"}, "values": {"sites": {"Nb": {"Vzz_1e21_V_per_m2": 4.1, "asymmetry": 0.18, "Vzz_axis": "along b (towards a neighbouring Pt)", "isotope": "93Nb", "quadrupole_coupling_size_MHz": 31.7, "highest_NQR_line_MHz": 5.27}, "Pt1": {"Vzz_1e21_V_per_m2": null}, "Pt2": {"Vzz_1e21_V_per_m2": null}}}, "ground_state": {"method": "r²SCAN", "program": "dft", "energy_above_hull_meV_per_atom": 0, "magnetic_order": "none"}, "notes_on_the_results": {"notes": ["In 10²¹ V/m², Vzz comes out as +14.7 (asymmetry 0.39) at Pt1 and −2.94 (asymmetry 0.10) at Pt2. That isn't given as a value, since it's what is left of large parts that cancel, on which our codes have disagreed.", "By Löwdin's projections, Nb's d orbitals hold 4.15 electrons, and dxy + dx²−y² − (dxz + dyz)/2 − dz² is +0.10, with z along the axis of Vzz. These counts move charge from anions to cations, so they compare only between sites with like neighbours, and to about 0.03 electron. A positive imbalance makes Vzz more positive, but uneven p orbitals, which aren't counted, often outweigh it."]}, "run_times": {"this_property": ["r²SCAN single point with electric field gradients, 2 runs (8 atoms): 19 s (1,440 k-points) and 24 s (3,120 k-points) on 16 vCPUs (Intel Xeon).", "r²SCAN single point (8 atoms, 720 k-points): 21 s on 4 vCPUs (AMD EPYC).", "Together these used 13 vCPU-minutes."]}}